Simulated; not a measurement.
{"formula": "LiC3O3N3H3Cl", "space_group": "R3m", "property": "lattice thermal conductivity", "of": {"temperature_K": 300}, "method": {"name": "harmonic phonons by finite displacements in r²SCAN+rVV10", "program": "Our DFT code for the forces and phonopy 4.13 for the interpolation, with our own scripts for the force constants and sums", "known_error": "In our tests of r²SCAN, 11 of 136 crystals with a measured structure had an imaginary mode, and in 7 crystals whose lowest mode was at 20i to 73i cm⁻¹, VASP's lay within 9 cm⁻¹ of it."}, "notes": ["Wavevectors q are in the reciprocal axes of the conventional cell.", "The remaining notes are on the crystal's structure and ground state.", "The gap in r²SCAN+rVV10 is typically 20 to 30% too narrow, by our tests."], "structure": {"cell": {"a": 7.701, "c": 9.199}, "sites": [["Li", "3a", 0, 0, 0], ["C", "9b", 0.105, 0.895, 0.6066], ["O", "9b", 0.1966, 0.8034, 0.606], ["N", "9b", 0.2333, 0.7667, 0.2733], ["H", "9b", 0.1559, 0.8441, 0.2709], ["Cl", "3a", 0, 0, 0.2577]], "relaxed_in": "r²SCAN+rVV10", "starting_structure": "a measured one from the Crystallography Open Database"}, "values": {"conductivity_W_per_m_K": null}, "ground_state": {"method": "r²SCAN+rVV10", "program": "our DFT code", "energy_above_hull_meV_per_atom": 0, "magnetic_order": "none"}, "notes_on_the_results": {"notes": ["No conductivity was calculated, since the Boltzmann equation needs every phonon to be real.", "There are imaginary modes at 1 of the 4 wavevectors that were calculated. The lowest calculated mode is 30i cm⁻¹ at q = (0, 0, 3/2). It has 36% of its kinetic energy on O, 25% on N, 19% on C and 16% on Cl. So the crystal would distort at 0 K, unless zero-point motion prevents it. Heat can make such a structure stable, which harmonic phonons can't show."]}, "run_times": {"this_property": ["Our DFT code, r²SCAN+rVV10 single point (14 atoms, 128 k-points): 15 s on 4 vCPUs (AMD EPYC).", "Our DFT code, r²SCAN+rVV10 single point, 78 runs: from 5 s (14 atoms, 128 k-points) to 13 s (28 atoms, 64 k-points) on 16 vCPUs (AMD EPYC), summing to 12 min.", "Our DFT code, r²SCAN DFPT permittivity and Born charges with their ground state (14 atoms, 54 k-points, further k-points of its own for the field's response): 9 s on 16 vCPUs (AMD EPYC).", "phonopy, phonon spectrum and thermal properties from given force constants (14 atoms): 2 s on 4 vCPUs (AMD EPYC).", "phonopy, phonon density of states from given force constants (14 atoms): 1 s on 4 vCPUs (AMD EPYC).", "Together these used 3.2 vCPU-hours."]}}